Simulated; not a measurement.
{"formula": "LiTlSrBr4", "space_group": "P2_1/m", "property": "electric field gradients and quadrupole couplings", "method": {"name": "r²SCAN+rVV10", "program": "dft", "known_error": "In our tests on 74 crystals, 83 quadrupole couplings of various elements lay typically 10% from the measured ones, and within 25% four times in five, though small ones can be far off."}, "notes": ["The gradients are for atoms at rest. Vzz is the tensor's principal value of largest size. A coupling is the size of eQVzz/h, for the isotope's tabulated quadrupole moment Q (Stone, IAEA, INDC(NDS)-0833, 2021). A site's number counts its element's sites in the structure's order.", "Spin–orbit coupling is left out, which can move the gradients at and beside Tl. In our tests it moved some heavy elements' by next to nothing, and Bi's in Bi₂Se₃ by over half.", "We haven't compared a gradient at Tl with measurement, so the known error doesn't cover it.", "The remaining notes are on the crystal's structure and ground state.", "Without spin–orbit coupling, the gap in r²SCAN+rVV10 of a halide of Tl or Pb is typically about 10% too narrow.", "With spin–orbit coupling a gap in r²SCAN+rVV10 is usually too narrow, so it needn't be nearer the real one than the gap without."], "caution": "Some of these results are doubtful; see the notes after them.", "structure": {"cell": {"a": 7.087, "b": 7.166, "c": 8.918, "beta": 108.9}, "sites": [["Li", "2e", 0.2226, 0.25, 0.3033], ["Tl", "2e", 0.7454, 0.25, 0.9395], ["Sr", "2e", 0.7703, 0.25, 0.4429], ["Br", "2e", 0.4249, 0.25, 0.1281], ["Br", "2e", 0.4328, 0.25, 0.5858], ["Br", "4f", 0.0158, 0.0066, 0.7296]], "relaxed_in": "r²SCAN+rVV10", "starting_structure": "a calculated one from the Alexandria database"}, "values": {"sites": {"Li": {"Vzz_1e21_V_per_m2": -0.036, "asymmetry": 0.38, "isotope": "7Li", "quadrupole_coupling_size_MHz": 0.035, "highest_NQR_line_MHz": 0.018}, "Tl": {"Vzz_1e21_V_per_m2": -6.72, "asymmetry": 0.86}, "Sr": {"Vzz_1e21_V_per_m2": 4.15, "asymmetry": 0.61, "isotope": "87Sr", "quadrupole_coupling_size_MHz": 30.6, "highest_NQR_line_MHz": 4.94}, "Br1": {"Vzz_1e21_V_per_m2": 5.26, "asymmetry": 0.35, "Vzz_axis": "towards a neighbouring Li", "isotope": "79Br", "quadrupole_coupling_size_MHz": 39.2, "highest_NQR_line_MHz": 20.0}, "Br2": {"Vzz_1e21_V_per_m2": 4.07, "asymmetry": 0.09, "Vzz_axis": "towards a neighbouring Li", "isotope": "79Br", "quadrupole_coupling_size_MHz": 30.4, "highest_NQR_line_MHz": 15.2}, "Br3": {"Vzz_1e21_V_per_m2": -6.66, "asymmetry": 0.15, "Vzz_axis": "at 16° to its shortest bond (to Li)", "isotope": "79Br", "quadrupole_coupling_size_MHz": 49.7, "highest_NQR_line_MHz": 24.9}}}, "ground_state": {"method": "r²SCAN+rVV10", "program": "dft", "energy_above_hull_meV_per_atom": 48, "magnetic_order": "none"}, "notes_on_the_results": {"notes": ["By Löwdin's projections, Br1's p orbital along the axis of Vzz holds 1.81 electrons, and the two across it 1.85 each on average; Br2's p orbital along the axis of Vzz holds 1.81 electrons, and the two across it 1.85 each on average; Br3's p orbital along the axis of Vzz holds 1.87 electrons, and the two across it 1.81 each on average. These counts move charge from anions to cations, so they compare only between sites with like neighbours, and to about 0.03 electron. In our tests an imbalance of under 0.2 electron followed the gradient poorly.", "Where the asymmetry is near 1, Vzz's sign and axis say little."]}, "run_times": {"this_property": ["r²SCAN+rVV10 single point with electric field gradients (14 atoms, 96 k-points): 14 s on 16 vCPUs (Intel Xeon).", "r²SCAN+rVV10 single point (14 atoms, 96 k-points): 9 s on 16 vCPUs (Intel Xeon).", "Together these used 6.1 vCPU-minutes."]}}